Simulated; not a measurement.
{"formula": "KAg2PS4", "space_group": "I-42m", "property": "relaxed structure and ground state", "method": {"name": "r²SCAN+rVV10", "program": "dft", "in_general": "The crystal is relaxed with density functional theory in a plane-wave PAW code, using r²SCAN+rVV10, with spin. That is r²SCAN, a meta-GGA functional, with the nonlocal rVV10 term for dispersion forces. DFT starts from a learned potential's guess (PET-MAD or PET-OMat) where that lies near the starting structure, and from the starting structure too where the guess goes far. A few collinear magnetic orders are tried wherever a moment survives, and the relaxation keeps the starting symmetry unless such an order lowers it. All this is at 0 K, for perfectly ordered crystals, without zero-point energy, spin–orbit coupling or a Hubbard U."}, "structure": {"cell": {"a": 6.625, "c": 8.053}, "sites": [["K", "2a", 0, 0, 0], ["Ag", "4d", 0, 0.5, 0.25], ["P", "2b", 0, 0, 0.5], ["S", "8i", 0.1821, 0.1821, 0.3581]], "relaxed_in": "r²SCAN+rVV10", "starting_structure": "a measured one from the Crystallography Open Database", "before_relaxation": {"space_group": "I-42m", "cell": {"a": 6.647, "c": 8.169}, "sites": [["K", "2a", 0, 0, 0], ["Ag", "4d", 0, 0.5, 0.25], ["P", "2b", 0, 0, 0.5], ["S", "8i", 0.1813, 0.1813, 0.3602]]}}, "values": {"volume_Å3_per_atom": 22.09, "density_g_per_cm3": 3.89, "formation_energy_eV_per_atom": -0.593, "cohesive_energy_eV_per_atom": 3.48, "band_gap_eV": 1.51, "least_direct_gap_eV": 1.88, "magnetic_order": "none"}, "measured": ["Measured at an unlisted temperature: a = 6.647 Å and c = 8.169 Å (Wu and Bensch, Journal of Solid State Chemistry, 2008; COD 1509658). The relaxed volume is 2.1% smaller. In the measured cell, the relaxed fractional coordinates put every atom within 0.02 Å of its measured place."], "notes_on_the_results": {"notes": ["Relaxed KAg₂PS₄: space group I-42m, 8 atoms in the primitive cell, 22.09 Å³ per atom, 3.89 g/cm³", "Neighbours: K has 8 S (4 at 3.19 and 4 at 3.35 Å) [KS₈ triangular dodecahedron]. Ag has 4 S at 2.58 Å [AgS₄, with angles of 97 and 141°]. P has 4 S at 2.05 Å. S has 1 P at 2.05 Å, 2 Ag at 2.58 Å and 2 K at 3.19 and 3.35 Å. The shortest K–Ag distance is 3.88 Å.", "Formation energy: −0.593 eV per atom, from bcc K (space group Im-3m), fcc Ag (space group Fm-3m), black P (space group Cmce; measured enthalpies start from red P or else from white P, which lies higher) and orthorhombic S₈ (space group Fddd).", "Magnetism: no moments survive from a start with parallel spins.", "Band gap (r²SCAN+rVV10): 1.51 eV, indirect, from the zone-boundary point k = (0, 0, 1) to Γ. The least direct gap is 1.88 eV, at the zone-boundary point k = (0, 0, 1). Here k is in the reciprocal axes of the conventional cell."]}, "run_times": {"this_calculation": ["r²SCAN+rVV10 single point, 2 runs (8 atoms): 26 s (6×6×6 k-mesh) and 28 s (75 k-points, spin-polarised) on 4 vCPUs (Intel Xeon).", "r²SCAN+rVV10 relaxation (8 atoms, 75 k-points, 6 steps): 9 s on 4 vCPUs (Intel Xeon).", "r²SCAN+rVV10 single point with band energies, 2 runs (8 atoms, 75 k-points): 7 s (bands at 13 k-points) and 10 s (bands at 59 k-points) on 4 vCPUs.", "Together these used 5.3 vCPU-minutes."]}}